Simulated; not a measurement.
{"formula": "NiGe", "space_group": "P6_3/mmc", "property": "shifts of the vibrations at Γ with pressure", "method": {"name": "harmonic modes at Γ, from force constants by perturbation theory in r²SCAN, in cells with 2% less and more volume, with the shape and atoms relaxed", "program": "The DFT code, with our own scripts for the modes and their slopes", "known_error": "In our only test on a metal, Sb, the slope was nearly twice the measured one, while in 14 insulators without moments, half of 62 measured slopes, all under 10 cm⁻¹ per GPa, were met within 0.4."}, "notes": ["A Grüneisen parameter is −d ln ν/d ln V, and a slope is that times the frequency over the bulk modulus, both at zero pressure and 0 K.", "In our tests on 20 non-magnetic metals in r²SCAN, 1.5 times the k-points along each axis changed the highest line's Grüneisen parameter by 3% or less in 18, and by 10 and 14% in the other two.", "In our tests, two codes' Grüneisen parameters differed by up to 0.15 for lines above 170 cm⁻¹, and mostly by up to 0.4 for those from 90 to 150, and none under 90 was compared.", "The k-points can move a metal's low modes far: in our tests a denser mesh raised one by half in one metal, and made a large imaginary one real in another."], "caution": "Some of these results are doubtful; see the notes after them.", "values": {"highest_mode_slope_cm-1_per_GPa": 3.9, "highest_mode_gruneisen_parameter": 1.87, "least_gruneisen_parameter_of_modes_from_50_cm-1": 1.87, "modes": [{"frequency_cm-1": 170, "symmetry": "E2u", "allowed_in": "neither Raman nor infrared", "gruneisen_parameter": 2.43, "slope_cm-1_per_GPa": 2.7, "kinetic_energy_and_motion": "Ni 100%"}, {"frequency_cm-1": 172, "symmetry": "B1g", "allowed_in": "neither Raman nor infrared", "gruneisen_parameter": 2.05, "slope_cm-1_per_GPa": 2.3, "kinetic_energy_and_motion": "Ge 100%"}, {"frequency_cm-1": 175, "symmetry": "E2g", "allowed_in": "Raman", "gruneisen_parameter": 2.19, "slope_cm-1_per_GPa": 2.5, "kinetic_energy_and_motion": "Ge 100%"}, {"frequency_cm-1": 195, "symmetry": "A2u", "allowed_in": "infrared", "gruneisen_parameter": 2.28, "slope_cm-1_per_GPa": 2.9, "kinetic_energy_and_motion": "Ni 55%, Ge 45%"}, {"frequency_cm-1": 250, "symmetry": "E1u", "allowed_in": "infrared", "gruneisen_parameter": 2.13, "slope_cm-1_per_GPa": 3.5, "kinetic_energy_and_motion": "Ni 55%, Ge 45%; stretches Ni–Ge"}, {"frequency_cm-1": 321, "symmetry": "B2u", "allowed_in": "neither Raman nor infrared", "gruneisen_parameter": 1.87, "slope_cm-1_per_GPa": 3.9, "kinetic_energy_and_motion": "Ni 100%"}], "bulk_modulus_GPa": 154, "percent_change_of_axes_for_1_percent_of_volume": {"a": 0.36, "c": 0.29}}, "structure": {"cell": {"a": 3.609, "c": 4.879}, "sites": [["Ni", "2a", 0, 0, 0], ["Ge", "2c", "1/3", "2/3", 0.25]], "relaxed_in": "r²SCAN", "starting_structure": "a calculated one from the Alexandria database"}, "ground_state": {"method": "r²SCAN", "program": "dft", "energy_above_hull_meV_per_atom": 28, "magnetic_order": "none"}, "notes_on_the_results": {"notes": ["If it's really a metal, free electrons largely hide the infrared lines.", "In its harmonic spectrum, by frozen waves, a mode at Γ or on the zone's boundary is too soft, beside the calculation's noise, to be sure of its frequency or that it's real.", "The remaining notes are on the crystal's structure and ground state.", "The crystal lies 28 meV per atom above another structure of this formula, a measured one (COD 9008935) in space group Pnma."]}, "run_times": {"this_property": ["r²SCAN relaxation in a fixed cell, 7 runs (4 atoms, 4,536 k-points, 1 step): 6 to 10 s each on 16 vCPUs (AMD EPYC), summing to 55 s.", "r²SCAN DFPT Γ-point phonons with their ground state, 3 runs (4 atoms, 4,536 k-points): 3.9 to 4.5 min each on 16 vCPUs (AMD EPYC), summing to 13 min.", "Together these used 3.6 vCPU-hours."]}}